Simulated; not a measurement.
{"series": "Core levels of the products of the adsorption of the hydrides of group 16 on bare Rh(111)", "what_changes": "the element", "about": "These values are gathered from the members' own records, and the series may have further members that aren't given here. A pair of members is compared in the methods that have both. The methods disagree on it if two put it in opposite orders, each by more than any stated margin, and it's otherwise too close to tell if one is within that margin. Signs are counted likewise. A percentage is null where the mean size is within the margin. Agreement between methods doesn't show that they're right.", "quantities": [{"quantity": "shift of the named atom's line from the free molecule's, in eV", "methods_and_checks": ["Plane-wave PAW DFT in VASP 6.6.1, as the difference of total energies with and without a core hole, corrected on a surface for the hole's periodic images. Each functional takes the same structure, which r²SCAN+rVV10 in our DFT code relaxed, mostly from a learned potential's proposal. Each element's binding energies are tied to one measured line, so the functionals' agreement on their size shows little, and it's their changes between members that test them. The runs have a frozen core, and on our test molecules r²SCAN's 2p shifts of Al, Si, P and S were on average 6 to 7% larger than all-electron PySCF's, by up to 0.6 eV, and some metals' were off by as large a share or more. A small shift whose initial- and final-state parts nearly cancel can be off by a larger one. A member with unlike atoms of an element gives the sort that its note names. Unless the quantity names an element, that atom can be of another element from one member to the next, as the one that binds comes first. Outside metals each face has its own zero, its vacuum level, so a change of binding energy between faces includes that of their potentials, and spectra wouldn't show it as it stands. Members can differ in their site and coverage, and their own records have the known errors."], "members": [{"member": "H2S", "note": "2p3/2 of S, bonded to 3 Rh of the surface; counted from free H2S's S bonded to 2 H", "r²SCAN": -3.43, "RPBE": -3.49, "PBEsol": -3.06}, {"member": "H2Se", "note": "3d5/2 of Se, bonded to 3 Rh of the surface; counted from free H2Se's Se bonded to 2 H; its sort is unchecked against measurements", "r²SCAN": -3.31, "RPBE": -3.31, "PBEsol": -2.95}], "agreement": {"margin": 0.1, "all methods": {"on_each_member's_sign": {"agree": 2, "disagree": 0}, "on_each_pair's_order": {"agree": 1, "disagree": 0}}, "RPBE against r²SCAN": {"on_each_member's_sign": {"agree": 2, "disagree": 0}, "on_each_pair's_order": {"agree": 1, "disagree": 0}, "mean_difference": -0.03, "mean_absolute_difference_as_percent_of_the_mean_size": 0.9, "mean_absolute_difference_in_changes_between_members_as_percent_of_their_mean_size": 50.0}, "PBEsol against r²SCAN": {"on_each_member's_sign": {"agree": 2, "disagree": 0}, "on_each_pair's_order": {"agree": 1, "disagree": 0}, "mean_difference": 0.365, "mean_absolute_difference_as_percent_of_the_mean_size": 10.8, "mean_absolute_difference_in_changes_between_members_as_percent_of_their_mean_size": 8.3}}}, {"quantity": "shift from the substrate's own line, of a surface atom that the species has changed, in eV", "methods_and_checks": ["Plane-wave PAW DFT in VASP 6.6.1, as the difference of total energies with and without a core hole, corrected on a surface for the hole's periodic images. Each functional takes the same structure, which r²SCAN+rVV10 in our DFT code relaxed, mostly from a learned potential's proposal. Each element's binding energies are tied to one measured line, so the functionals' agreement on their size shows little, and it's their changes between members that test them. The runs have a frozen core, and on our test molecules r²SCAN's 2p shifts of Al, Si, P and S were on average 6 to 7% larger than all-electron PySCF's, by up to 0.6 eV, and some metals' were off by as large a share or more. A small shift whose initial- and final-state parts nearly cancel can be off by a larger one. A member with unlike atoms of an element gives the sort that its note names. Unless the quantity names an element, that atom can be of another element from one member to the next, as the one that binds comes first. Outside metals each face has its own zero, its vacuum level, so a change of binding energy between faces includes that of their potentials, and spectra wouldn't show it as it stands. Members can differ in their site and coverage, and their own records have the known errors."], "members": [{"member": "H2S", "note": "3d5/2 of surface Rh bonded to 9 Rh, and to S of the species", "r²SCAN": -0.07, "RPBE": -0.09, "PBEsol": -0.11}, {"member": "H2Se", "note": "3d5/2 of surface Rh bonded to 9 Rh, and to Se of the species; its sort is unchecked against measurements", "r²SCAN": -0.13, "RPBE": -0.15, "PBEsol": -0.16}], "agreement": {"margin": 0.1, "all methods": {"on_each_member's_sign": {"agree": 1, "disagree": 0, "too_close_to_tell": 1}, "on_each_pair's_order": {"agree": 0, "disagree": 0, "too_close_to_tell": 1}}, "RPBE against r²SCAN": {"on_each_member's_sign": {"agree": 1, "disagree": 0, "too_close_to_tell": 1}, "on_each_pair's_order": {"agree": 0, "disagree": 0, "too_close_to_tell": 1}, "mean_difference": -0.02, "mean_absolute_difference_as_percent_of_the_mean_size": null, "mean_absolute_difference_in_changes_between_members_as_percent_of_their_mean_size": null}, "PBEsol against r²SCAN": {"on_each_member's_sign": {"agree": 1, "disagree": 0, "too_close_to_tell": 1}, "on_each_pair's_order": {"agree": 0, "disagree": 0, "too_close_to_tell": 1}, "mean_difference": -0.035, "mean_absolute_difference_as_percent_of_the_mean_size": null, "mean_absolute_difference_in_changes_between_members_as_percent_of_their_mean_size": null}}}]}